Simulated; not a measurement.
{"sort": "ligand exchange on a hydrogen-ended face", "process": "Steps of this sort occur in a precursor's half-cycle of atomic layer deposition. These molecules and this surface are one of many combinations that were calculated for comparison, and need not be a working process.", "equation": "Si–H* + Hf(NEt₂)₄ → Si–Hf(NEt₂)₃* + HNEt₂", "notation": "A star marks what is bound to the surface. NEt₂ is diethylamido.", "molecules": ["Hf(NEt₂)₄, tetrakis(diethylamido)hafnium", "HNEt₂, diethylamine"], "series": [{"series": "on several surfaces: Hf(NEt₂)₄ binds at X–H and loses NEt₂ as HNEt₂", "what_changes": "the surface"}, {"what_changes": "the central atom M", "here": "Hf"}, {"what_changes": "the ligand L", "here": "NEt₂"}], "method": {"slab": "The slab was cut from the bulk crystal, with 7 atomic layers and an H-capped back. The lowest 2 layers and their H are held. The cell has r²SCAN+rVV10's own lattice constants. This is the flat monohydride, whereas a wafer that was last cleaned in HF is rougher and richer in H. For this record DFT relaxed all but the 32 held atoms of the slab's 80 (Si₅₆H₂₄), in a periodic cell of 10.87 by 10.87 Å at 90° (1.18 nm²) that is 32.5 Å high.", "dft": "Plane-wave PAW DFT in our DFT code, with a cutoff of 510 eV (around which the plane waves fade out), a 2×2 mesh of k-points shifted from Γ by 0.5 and 0.5 of a step, Gaussian smearing of 0.01 eV and a dipole correction. Each gas is one molecule in a box, at the same cutoff. Structures were converged on r²SCAN+rVV10's own forces, to 0.03 eV/Å unless a doubt says otherwise, by our optimiser, in which a learned potential only chooses the next point. Each energy is then a single point with a search for lower electronic states, magnetic ones included. The values in HSE06-D3(BJ), rev-vdW-DF2, RPBE and ωB97M-V are such single points on r²SCAN+rVV10's structures, and not those methods' own minima or saddles. RPBE has no dispersion term, so can put a state that dispersion binds, as it does a large adsorbed molecule, far too high.", "search": "Paths were searched with the potential PET-MAD (PET-MAD-S 1.6, learned from r²SCAN without spin), with D3(BJ) added. From 2 choices of reacting atoms it relaxed 307 poses with the bonds half made, tried to climb from 36 of them to saddles, and drove the bonds from 20 other starts, and found 11 paths, repeats included. A second learned potential made 156 further searches for saddles and relaxed 200 poses of the adsorbed gas. The path that is given began as the second potential's proposal. 7 of the lowest paths were then tried in DFT. The record gives one that runs downhill from the gas if there is one, and otherwise the lowest, preferring those without side reactions. Each saddle has a negative curvature in DFT, and was followed down on both sides. A lower path, or another reaction altogether, may exist. Any barrier between the gas and the path's start wasn't searched for in DFT.", "zero_point_terms": "They are harmonic, from the vibrations of 17 atoms at and around the reacting bonds, with all the others held. Each is for r²SCAN+rVV10's own states, and needn't suit a method whose value is between others. None is given for a value whose free molecule isn't wholly among those atoms.", "warnings": "The optimiser's points go through the program's interface for dynamics, which can warn of a trajectory's energy whenever the search jumps to an unrelated structure. A real change of electronic state at a given structure shows against its single point, and is then listed as a doubt."}, "known_errors": ["This sort of step hasn't been checked against measurements. Where 17 of our saddles' energies from the gas were set against experiments, mostly for small molecules on silicon and metals, r²SCAN+rVV10 was off by 0.38 eV on average (70% of their mean size), and too low in 16. On the same structures the error was 0.30 eV (55%) in rev-vdW-DF2, 0.28 eV (51%) in RPBE.", "In 97 random steps of this kind, searched with one potential, a second search with twice the tries found a path more than 0.1 eV lower, or one with no barrier, in 16, where barriers averaged 0.9 eV. Three slower ones hadn't ended, and neither search can find a mechanism that wasn't among its routes.", "On our structures, mostly of non-metals, VASP's single points repeated 133 of r²SCAN+rVV10's barriers to 0.008 eV on average (1% of their mean size), and 159 reaction energies to 0.012 eV (1%). A finer k-mesh moved such values by under 0.01 eV on average (under 1%), and by 0.17 eV at most.", "Energies are electronic ones, extrapolated to no smearing, with no zero-point, thermal or entropy terms and no spin–orbit coupling. They hold for this slab and coverage, and the slab's size wasn't varied for this case."], "doubts": ["Some of these results are doubtful; see the notes after them."], "reacting_bonds": {"site_and_mechanism": "at a SiH bonded to three Si, with that group's own hydrogen", "bonds_to_form": ["H79–N84", "Hf81–Si55"], "bonds_to_break": ["Si55–H79"], "bonds_free_to_break_or_stay": ["Hf81–N84"]}, "outcome": "One saddle was found on the path. The path's largest rise is from the adsorbed complex to the products apart.", "values": [{"quantity": "barrier"}, {"quantity": "saddle's energy from the gas"}, {"quantity": "reverse barrier"}, {"quantity": "largest rise", "definition": "Each method's own largest rise from one state to a later one, between the reactants and the products, among the states that it calculated. In r²SCAN+rVV10 it's from the adsorbed complex to the products apart.", "eV": {"r²SCAN+rVV10": 0.75, "HSE06-D3(BJ)": 0.65, "rev-vdW-DF2": 0.73, "RPBE": 1.8, "ωB97M-V": 0.93}, "agreement": "The slab's 4 methods with dispersion span 0.28 eV, or 37% of r²SCAN+rVV10's value."}, {"quantity": "adsorption energy", "definition": "The energy of the adsorbed complex less that of the reactants apart. It's negative where the gas binds, before it reacts. Only places near the reacting sites were searched.", "eV": {"r²SCAN+rVV10": -0.89, "HSE06-D3(BJ)": -1.12, "rev-vdW-DF2": -0.91, "RPBE": 0.6, "ωB97M-V": -1.1}, "agreement": "The slab's 4 methods with dispersion agree on the sign, and span 0.23 eV, or 26% of r²SCAN+rVV10's value. RPBE, without dispersion, has the opposite sign to r²SCAN+rVV10."}, {"quantity": "reaction energy", "definition": "The energy of the products apart less that of the reactants apart. It's negative where the step releases energy. The surface after was relaxed from this path's end, and may not be in its lowest form.", "eV": {"r²SCAN+rVV10": -0.14, "HSE06-D3(BJ)": -0.5, "rev-vdW-DF2": -0.18, "RPBE": 0.78, "ωB97M-V": -0.27}, "agreement": "The slab's 4 methods with dispersion agree on the sign, and span 0.36 eV, or 257% of r²SCAN+rVV10's value. RPBE, without dispersion, has the opposite sign to r²SCAN+rVV10."}, {"quantity": "reaction energy to the lowest product found", "definition": "The same equation's energy, to the lowest product of a separate search over sites and conformers, which a learned potential proposed and DFT relaxed. No path to that product was calculated. This case's series take this value. Its route or site, before it relaxed: at a SiH bonded to three Si, with that group's own hydrogen. In it Si55 is bonded to Si47, Si42, Si54 and Hf81; Hf81 is bonded to N129, N84, N114, C85, C130, Si55 and C113. It's the lower of the two in r²SCAN+rVV10, but in RPBE the product of the plain reaction energy lies lower.", "eV": {"r²SCAN+rVV10": -0.28, "HSE06-D3(BJ)": -0.62, "rev-vdW-DF2": -0.29, "RPBE": 0.87, "ωB97M-V": -0.42}, "agreement": "The slab's 4 methods with dispersion agree on the sign, and span 0.34 eV, or 121% of r²SCAN+rVV10's value. RPBE, without dispersion, has the opposite sign to r²SCAN+rVV10."}, {"quantity": "reaction energy before anything leaves", "definition": "The energy of the path's end less that of the reactants apart.", "eV": {"r²SCAN+rVV10": -0.47, "HSE06-D3(BJ)": -0.8, "rev-vdW-DF2": -0.42, "RPBE": 1.8, "ωB97M-V": -0.68}, "agreement": "The slab's 4 methods with dispersion agree on the sign, and span 0.38 eV, or 81% of r²SCAN+rVV10's value. RPBE, without dispersion, has the opposite sign to r²SCAN+rVV10."}, {"quantity": "desorption energy of what leaves", "definition": "The energy of the products apart less that of the path's end. It includes the surface's relaxation afterwards, and no barrier to it was searched for.", "eV": {"r²SCAN+rVV10": 0.32, "HSE06-D3(BJ)": 0.3, "rev-vdW-DF2": 0.24, "RPBE": -1.02, "ωB97M-V": 0.41}, "agreement": "The slab's 4 methods with dispersion agree on the sign, and span 0.17 eV, or 53% of r²SCAN+rVV10's value. RPBE, without dispersion, has the opposite sign to r²SCAN+rVV10."}], "notes": ["Where two minima follow each other on the path, the saddle between them wasn't located. They can differ in conformation or in bonding.", "HSE06-D3(BJ)'s values are less sure, since the program warned of the saddle and the path's end (dispersion reference change)."], "states": {"about": "All of these are r²SCAN+rVV10's, unless a key names another method. An atom's number is its place in the cell, and a bonded neighbour is any atom within about 1.3 times the sum of the covalent radii, which at a saddle can be a mere contact. Energies count from the surface before the step, with any arriving gas far away. An imaginary wavenumber is from DFT's curvature along a direction that the optimiser's model gave, so its size is a lower limit. Stiff vibrations are the harmonic ones above 1300 cm⁻¹, of the atoms around the reacting bonds alone. Bader's charges are left out where their basins were doubtful, and on a slab with covalent bonds between like atoms, where their signs can mislead. Löwdin's are on another scale, and are too positive by the electrons that their orbitals miss, as their mean shows. A slab's gap and edges are those of the whole thin slab at its k-points, surface states and underside included, so they aren't the material's own. Those points omit Γ, so they can overstate even the slab's gap, and serve only to compare states. Where a molecule has no bound empty level, its LUMO is a state of its box. The dipole is the whole cell's, and is positive where its positive end is on top.", "in_order": [{"state": "the surface before the step", "is": "a minimum", "lengths_Å": {"Si55–H79": 1.49}, "stiff_vibrations_per_cm": [2154, 2161], "bonded_neighbours_Å": {"Si55": "H79 1.49, Si42 2.36, Si47 2.36, Si54 2.41", "H79": "Si55 1.49"}, "loewdin_charges_e": {"Si55": 0.15, "H79": -0.04, "mean of all atoms": 0.04}, "gap_eV": {"r²SCAN+rVV10": 1.69, "HSE06-D3(BJ)": 2.12}, "band_edges_from_the_vacuum_eV": {"r²SCAN+rVV10": {"highest_filled": -5.24, "lowest_empty": -3.56}, "HSE06-D3(BJ)": {"highest_filled": -5.49, "lowest_empty": -3.37}}, "dipole_e_Å": 0.04}, {"state": "the arriving gas", "is": "a molecule of HfC₁₆H₄₀N₄", "lengths_Å": {"Hf81–N84": 2.04}, "bonded_neighbours_Å": {"Hf81": "N99 2.04, N114 2.04, N84 2.04, N129 2.05, C113 2.83", "N84": "C83 1.45, C85 1.46, Hf81 2.04"}, "loewdin_charges_e": {"Hf81": 1.26, "N84": -0.45, "mean of all atoms": 0.03}, "homo_lumo_gap_eV": {"r²SCAN+rVV10": 4.25, "HSE06-D3(BJ)": 4.65}}, {"state": "the adsorbed complex", "is": "a minimum off the path, the lowest that was found with the gas whole, which may lie at another site", "energy_eV": -0.89, "lengths_Å": {"Hf81–N84": 2.04, "H89–H75": 2.14, "C83–H79": 2.7}, "bonded_neighbours_Å": {"H75": "Si51 1.49", "H79": "Si55 1.49", "Hf81": "N129 2.03, N114 2.04, N99 2.04, N84 2.04", "C83": "H90 1.09, H91 1.10, N84 1.46, C82 1.53", "N84": "C83 1.46, C85 1.46, Hf81 2.04", "H89": "C82 1.09"}, "loewdin_charges_e": {"H75": -0.07, "H79": -0.05, "Hf81": 1.28, "C83": -0.12, "N84": -0.44, "H89": 0.18, "mean of all atoms": 0.03}, "gap_eV": {"r²SCAN+rVV10": 1.34, "HSE06-D3(BJ)": 2.1}, "dipole_e_Å": 0.19}, {"state": "the path's start", "is": "a minimum", "energy_eV": -0.75, "lengths_Å": {"H79–N84": 2.48, "Hf81–Si55": 5.02, "Si55–H79": 1.49, "Hf81–N84": 2.06}}, {"state": "the saddle", "is": "a saddle", "energy_eV": -0.21, "lengths_Å": {"H79–N84": 1.33, "Hf81–Si55": 4.44, "Si55–H79": 1.83, "Hf81–N84": 2.16}, "angles_deg": {"Si55–H79–N84": 165, "Hf81–N84–H79": 104, "H79–Si55–Hf81": 20, "N84–Hf81–Si55": 40}, "imaginary_wavenumber_per_cm": 967, "bonded_neighbours_Å": {"Si55": "H79 1.83, Si42 2.37, Si47 2.37, Si54 2.42", "H79": "N84 1.33, Si55 1.83", "Hf81": "N99 2.00, N114 2.02, N129 2.03, N84 2.16", "N84": "H79 1.33, C85 1.48, C83 1.48, Hf81 2.16"}, "loewdin_charges_e": {"Si55": -0.18, "H79": 0.12, "Hf81": 1.31, "N84": -0.39, "mean of all atoms": 0.03}, "gap_eV": {"r²SCAN+rVV10": 1.6, "HSE06-D3(BJ)": 2.06}, "dipole_e_Å": 0.83}, {"state": "intermediate 1", "is": "a minimum", "energy_eV": -0.38, "lengths_Å": {"H79–N84": 1.03, "Hf81–Si55": 3.53, "Si55–H79": 2.58, "Hf81–N84": 2.32}}, {"state": "the path's end", "is": "a minimum", "energy_eV": -0.47, "lengths_Å": {"H79–N84": 1.03, "Hf81–Si55": 3.31, "Si55–H79": 2.85, "Hf81–N84": 2.29}, "bonded_neighbours_Å": {"Si55": "Si42 2.42, Si47 2.42, Si54 2.45, Hf81 3.31", "H79": "N84 1.03", "Hf81": "N114 2.01, N99 2.03, N129 2.08, N84 2.29, Si55 3.31", "N84": "H79 1.03, C85 1.49, C83 1.50, Hf81 2.29"}, "loewdin_charges_e": {"Si55": -0.34, "H79": 0.31, "Hf81": 1.25, "N84": -0.35, "mean of all atoms": 0.03}, "gap_eV": {"r²SCAN+rVV10": 1.64, "HSE06-D3(BJ)": 2.07}, "dipole_e_Å": 0.87}, {"state": "the surface after the step", "is": "a minimum", "lengths_Å": {"Hf81–Si55": 2.78}, "stiff_vibrations_per_cm": [2196], "bonded_neighbours_Å": {"Si55": "Si47 2.38, Si42 2.38, Si54 2.43, Hf81 2.78", "Hf81": "N114 2.01, N99 2.02, N129 2.02, Si55 2.78"}, "loewdin_charges_e": {"Si55": -0.28, "Hf81": 1.19, "mean of all atoms": 0.03}, "gap_eV": {"r²SCAN+rVV10": 1.68, "HSE06-D3(BJ)": 2.11}, "band_edges_from_the_vacuum_eV": {"r²SCAN+rVV10": {"highest_filled": -4.24, "lowest_empty": -2.56}, "HSE06-D3(BJ)": {"highest_filled": -4.5, "lowest_empty": -2.39}}, "dipole_e_Å": 0.7}, {"state": "the leaving gas", "is": "a molecule of C₄H₁₁N", "lengths_Å": {"H79–N84": 1.02}, "bonded_neighbours_Å": {"H79": "N84 1.02", "N84": "H79 1.02, C85 1.46, C83 1.46"}, "loewdin_charges_e": {"H79": 0.29, "N84": -0.42, "mean of all atoms": 0.04}, "homo_lumo_gap_eV": {"r²SCAN+rVV10": 5.15, "HSE06-D3(BJ)": 5.58}}]}, "structures": {"about": "Positions in Å of the reacting groups and the atoms that hold them, with the vacuum along +z. The slab is periodic in its plane, so two bonded atoms may be printed a cell apart. The minima and saddles are r²SCAN+rVV10's."}, "notes_on_the_results": {"doubts": ["Another proposed path, which might be lower, came to nothing in DFT. What stays took another site.", "In the saddle the molecule comes within 2.3 Å of its periodic image, so the values are those of a crowded layer."]}, "run_times": ["search for the step's paths with the learned potential PET-MAD and D3(BJ) (141 atoms): 9,792 s on 16 vCPUs (AMD EPYC).", "first guesses at the step's saddles with the learned potential PET-MAD and D3(BJ) (141 atoms): 554 s on 16 vCPUs (Intel Xeon).", "searches for saddles and their ends with a learned potential, and not DFT, 3 runs (141 atoms): 31 to 198 s each on one shared H100.", "turning groups about their bonds, with no energies: 4 s on 4 vCPUs (Intel Xeon).", "relaxations with a learned potential, and not DFT, 2 runs (125 to 141 atoms): 21 to 39 s each on one shared H100.", "checks of the proposed structures with the learned potential PET-MAD and D3(BJ), 2 runs (141 atoms): 147 to 365 s each on 8 vCPUs (AMD EPYC, Intel Xeon).", "r²SCAN+rVV10 relaxation in our DFT code, with the learned potential PET-MAD choosing the steps, 10 runs (80 to 141 atoms): 45 to 983 s each on 16 vCPUs (AMD EPYC, Intel Xeon, Intel Xeon 6975P-C).", "r²SCAN+rVV10 single point in our DFT code, with a search for lower electronic states, 14 runs (80 to 141 atoms): 51 to 371 s each on 16 vCPUs (AMD EPYC, AMD EPYC 9755, Intel Xeon).", "r²SCAN+rVV10 relaxation of a molecule in our DFT code, with the learned potential PET-MAD choosing the steps (61 atoms): 104 s on 16 vCPUs (AMD EPYC).", "r²SCAN+rVV10 single point of a molecule in our DFT code, with a search for lower electronic states (61 atoms): 104 s on 16 vCPUs (AMD EPYC).", "r²SCAN+rVV10 search for saddles and their ends in our DFT code, with the learned potential PET-MAD choosing the steps (141 atoms): 5,884 s on 16 vCPUs (Intel Xeon).", "search for the lowest product with the learned potential PET-MAD and D3(BJ) (141 atoms): 1,034 s on 16 vCPUs (AMD EPYC).", "r²SCAN+rVV10 relaxation of a molecule in our DFT code, with the learned potential PET-MAD choosing the steps, 2 runs (16 atoms): 47 to 137 s each on 8 vCPUs (AMD EPYC, Intel Xeon).", "r²SCAN+rVV10 single point of a molecule in our DFT code, with a search for lower electronic states, 2 runs (16 atoms): 49 to 71 s each on 8 vCPUs (AMD EPYC, AMD EPYC 9755).", "rev-vdW-DF2 single point in our DFT code, with a search for lower electronic states, 2 runs (80 to 125 atoms): 84 to 121 s each on 16 vCPUs (Intel Xeon, Intel Xeon Platinum 8375C).", "RPBE single point in our DFT code, with a search for lower electronic states, 2 runs (80 to 125 atoms): 48 to 76 s each on 16 vCPUs (Intel Xeon, Intel Xeon 6975P-C).", "HSE06-D3(BJ) single point in our DFT code, with a search for lower electronic states, 2 runs (80 to 125 atoms): 232 to 499 s each on 16 vCPUs (AMD EPYC, Intel Xeon).", "a run of our DFT code that needed more memory, 2 runs (125 atoms): 1,677 to 1,878 s each on 16 vCPUs (AMD EPYC).", "ωB97M-V single point in our DFT code, with a search for lower electronic states (125 atoms): 3,023 s on 32 vCPUs (AMD EPYC 9755).", "rev-vdW-DF2 single point of a molecule in our DFT code, with a search for lower electronic states (61 atoms): 47 s on 16 vCPUs (AMD EPYC).", "RPBE single point of a molecule in our DFT code, with a search for lower electronic states (61 atoms): 23 s on 16 vCPUs (AMD EPYC).", "HSE06-D3(BJ) single point of a molecule in our DFT code, with a search for lower electronic states (61 atoms): 11 s on one H200.", "ωB97M-V single point of a molecule in our DFT code, with a search for lower electronic states (61 atoms): 25 s on one H200.", "rev-vdW-DF2 single point of a molecule in our DFT code, with a search for lower electronic states (16 atoms): 66 s on 8 vCPUs (Intel Xeon).", "RPBE single point of a molecule in our DFT code, with a search for lower electronic states (16 atoms): 23 s on 8 vCPUs (AMD EPYC 9755).", "HSE06-D3(BJ) single point of a molecule in our DFT code, with a search for lower electronic states (16 atoms): 62 s on 8 vCPUs (AMD EPYC 9755).", "ωB97M-V single point of a molecule in our DFT code, with a search for lower electronic states (16 atoms): 200 s on 8 vCPUs (Intel Xeon).", "ωB97M-V single point in our DFT code, with a search for lower electronic states (80 atoms): 2,146 s on 16 vCPUs (Intel Xeon 6975P-C).", "rev-vdW-DF2 single points on 4 structures in our DFT code, with a search for lower electronic states (141 atoms): 250 s on 16 vCPUs (AMD EPYC).", "RPBE single points on 4 structures in our DFT code, with a search for lower electronic states (141 atoms): 339 s on 16 vCPUs (Intel Xeon).", "HSE06-D3(BJ) single points on 4 structures in our DFT code, with a search for lower electronic states (141 atoms): 4,124 s on 16 vCPUs (Intel Xeon).", "ωB97M-V single points on 4 structures in our DFT code, with a search for lower electronic states (141 atoms): 9,782 s on 32 vCPUs (AMD EPYC 9755).", "r²SCAN+rVV10 force constants by finite differences in our DFT code, 6 runs (61 to 141 atoms): 417 to 1,795 s each on 16 vCPUs (Intel Xeon, Intel Xeon 6975P-C).", "r²SCAN+rVV10 force constants by finite differences in our DFT code (16 atoms): 501 s on 8 vCPUs (Intel Xeon)."]}